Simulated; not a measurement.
{"formula": "YPt", "space_group": "Pnma", "property": "relaxed structure and ground state", "method": {"name": "BLYP", "program": "dft", "in_general": "The crystal is relaxed with density functional theory in a plane-wave PAW code, using BLYP, a GGA functional, with spin. DFT starts from a learned potential's guess (PET-MAD or PET-OMat) where that lies near the starting structure, and from the starting structure too where the guess goes far. A few collinear magnetic orders are tried wherever a moment survives, and the relaxation keeps the starting symmetry unless such an order lowers it. All this is at 0 K, for perfectly ordered crystals, without zero-point energy, spin–orbit coupling, a Hubbard U or long-range dispersion forces."}, "values": {"volume_Å3_per_atom": 23.39, "density_g_per_cm3": 10.08, "formation_energy_eV_per_atom": -1.466, "band_gap_eV": 0.0, "magnetic_order": "none"}, "structure": {"cell": {"a": 7.254, "b": 4.546, "c": 5.674}, "sites": [["Y", "4c", 0.1826, 0.25, 0.1424], ["Pt", "4c", 0.0465, 0.25, 0.6599]], "relaxed_in": "BLYP", "starting_structure": "a calculated one from the Materials Project", "before_relaxation": {"space_group": "Pnma", "cell": {"a": 7.046, "b": 4.514, "c": 5.552}, "sites": [["Y", "4c", 0.182, 0.25, 0.1396], ["Pt", "4c", 0.0428, 0.25, 0.6529]]}}, "notes_on_the_results": {"notes": ["Relaxed YPt: space group Pnma, 8 atoms in the primitive cell, 23.39 Å³ per atom, 10.08 g/cm³", "Neighbours: Y has 7 Pt at 2.91 to 3.15 Å. Pt has 7 Y at 2.91 to 3.15 Å and 2 Pt at 2.99 Å. The shortest Y–Y distance is 3.76 Å.", "Formation energy: −1.466 eV per atom, from hcp Y (space group P6_3/mmc) and fcc Pt (space group Fm-3m).", "Magnetism: no moments. No lower state came from starting with parallel spins.", "Band gap (BLYP): none, so it is a metal. The density of states at the Fermi level, averaged over about 0.1 eV, is 0.62 per eV per atom."]}, "run_times": {"this_calculation": ["BLYP single point, 5 runs (8 atoms): from 5 s (48 k-points, spin-polarised) to 9 s (480 k-points) on 4 vCPUs (AMD EPYC), summing to 33 s.", "BLYP relaxation (8 atoms, 224 k-points, 6 steps): 13 s on 4 vCPUs (AMD EPYC).", "BLYP single point with band energies (8 atoms, 240 k-points, bands at 220 k-points): 15 s on 4 vCPUs (AMD EPYC).", "Together these used 4.1 vCPU-minutes."]}}